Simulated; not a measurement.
{"property": "capture of carriers at a defect's level", "host": "β-Si₃N₄", "formula": "Si3N4", "space_group": "P6_3/m", "defect": "an interstitial O next to an interstitial O", "symbol": "O_i–O_i", "level": "(-1/-2)", "series": ["Capture at the levels of O_i–O_i in β-Si₃N₄", "Capture at the (-1/-2) level of O_i in β-Si₃N₄, alone and with a neighbouring defect"], "method": "Every value is calculated by DFT, and not measured, in our plane-wave PAW DFT code. Each is under its method's name: the screened hybrid HSE06; DD-r²SCAN, which is r²SCAN with a share of 1/ε∞ = 0.248 of unscreened exact exchange; the middle-range hybrid HISS; or plain r²SCAN, whose gap is too narrow. The cell has 168 sites, on r²SCAN's lattice, with one mean-value k-point and smooth cutoffs centred on 510 eV (HSE06 and HISS) and 540 eV (DD-r²SCAN and r²SCAN). Each charge's start came from a search of many sites, shapes and spins in r²SCAN and HSE06, on an earlier build. HSE06 relaxed those starts. To find two states that a downhill path joins, one charge's structure is then given the other charge and relaxed. Each method relaxed both states at those spins, and followed each along the line through the minima, with closed shells kept unpolarised. Lower electronic states were searched for at both minima's structures, and not at the other points. The points take a looser SCF tolerance than the default, which moved a test's energy by under 0.2 meV. Where the carrier leaves its orbital on the defect, the difference of the two curves is extended as a straight line. Levels have Kumagai and Oba's correction (Phys. Rev. B 89, 195205), and count from that method's own band edges. The ions beyond the cell are added, as a second vibration that a point charge displaces, to the relaxation energies, Huang–Rhys factors, light, barriers and cross-sections. Cross-sections follow Alkauskas, Yan and Van de Walle (Phys. Rev. B 90, 075202), on each method's anharmonic curves. All take HSE06's electron–phonon coupling with the bands within 26 meV of the edge, uncorrected for the cell's charge, and a point charge's Sommerfeld factor at HSE06's harmonic mean mass. That analysis is by our own code. There is no spin–orbit coupling, dispersion term, vibrational entropy or narrowing of the gap by vibrations.", "lab_check": {"result": "This kind missed most of the marks that were set before it was compared with measurements. Only its levels passed. The figures are HSE06's, mostly for Si, Ge and GaN, and no gate oxide or silicon nitride was checked.", "levels": "Passed in HSE06 and DD-r²SCAN, and missed in the other two. 55 of 57 were found, and missed by 0.13 eV on average (10% of the gap), and by up to 0.67. DD-r²SCAN's missed by 0.13, HISS's by 0.18 and r²SCAN's by 0.28. Differences within a host missed by 0.14 eV, which is 90% of their mean size, though those over 0.2 eV had the right sign in 93% of pairs. The only three in oxides (Ga₂O₃ and ZnO) were all about 0.4 eV too shallow (34 to 71% of their depth). HSE06's gaps of GaN and AlN are 8% too narrow, and the other hybrids' 5 to 16% too wide. Oxides' gaps may be further off.", "relaxation_energies": "Missed. 20 were too large by 0.17 eV on average (53% of the measured mean), as an offset and not a factor, and the other hybrids' were larger still. In GaN about 0.07 eV of that comes from how the measured ones are defined. Changes within a host were good to 28%, and those over 0.1 eV had the right sign in 96% of pairs. Ten phonon energies were 37% too low, largely as they leave out the ions beyond the cell.", "light": "Missed. All 16 energies were too low, by 0.45 eV on average (17%; DD-r²SCAN's missed by 12% and HISS's by 11%) and by up to 1.3 in ZnO, though changes over 0.2 eV within a host all had the right sign. Ten widths in GaN were within 11% on average, but their order was unreliable.", "cross_sections": "Missed badly. 30 of 44 got a value. The 16 that release under three times their relaxation energy were off by a median factor of 10, and by up to 10⁵. The other 14 were off by a median factor of about 6,000, and by up to 10¹⁰ or more, nearly all too low, as were all 7 at attractive centres.", "barriers": "Missed. The cross-sections' own had a value for only 11, which missed by 0.02 eV on average, or as much as their size. Of the 16 classical barriers on the curves, 8 were under 0.1 eV, and the rest were 0.12 to 2.3 eV. So a high barrier or a small cross-section here doesn't show that the real capture is slow."}, "known_error": "A random sample, of 69 levels of 25 defects, was repeated in HSE06 in a cell about twice as large, at one k-point. In gaps over 2 eV the levels moved by 0.3% of the gap on average, the relaxation energies by 1.5% of their mean and the barriers by 5% of theirs. In narrower gaps those were 1.3%, 7% and 27%, the last mostly in a few cases. Cross-sections typically moved under twofold, but at worst by over 10⁵ (in Ge). By the later, fuller set of those repeats, about one in nine distances between the minima, and one in seven Huang–Rhys factors, moved by 10% or more. Searching 26 crossings in all coordinates changed their barriers by about 20% of their mean, and lowered 5 by over 0.1 eV. In a small cell, VASP's HSE06 repeated 172 sums of the two relaxation energies to 0.3% of their mean in the wider gaps, and to 0.5% in the narrower. In one more it ended in another electronic state, and was 55% higher. A barrier that rests on an extended curve is rough. Searching 61 defects again, with three times the random moves, found a lower state at 7 of their 183 stable charges (4%).", "definitions": "Q is the mass-weighted distance along the straight line from the higher charge's minimum (x = 0) to the lower's (x = 1). A charge's relaxation energy is its energy at the other's structure above its own minimum. Its phonon energy is from the cell's curvature along Q about that minimum, and its Huang–Rhys factor counts the phonons in its relaxation. A barrier on the curves is the least classical energy at which the two states meet, with the carrier at its band's edge. Tunnelling or a crossing off the line can make a real activation energy far lower, and a repulsive centre's field adds to it. Marcus's is (released − λ)²/4λ, for the mean relaxation energy λ, where the two are within twofold. A capture is inverted if it releases more than the final charge's relaxation energy. Light's energies are vertical ones, between the level and that band's edge. They're given where they lie in the gap and both charges keep the carrier on the defect, and don't show that it glows. A width is at half height, for a Gaussian. It takes one vibration along the line for all those in the cell, and so is narrower than they would give wherever soft and stiff ones both take part. A cross-section is for direct capture by many phonons alone, into one final structure, and is the coefficient over √(3kT/m), with the density-of-states mass. It leaves out capture through excited or hydrogen-like states, other vibrations, Auger capture and light, so a real one can be far larger. The carrier is taken to be in its band, though many oxides trap holes by themselves. A host's atom between the sites, with an empty site beside it, has sometimes just swung aside by about 1 Å, with its bonds whole. A small v is a vacancy.", "band_gap_eV": {"HSE06": 5.77, "DD-r²SCAN": 6.95, "HISS": 6.62, "r²SCAN": 4.99}, "level_above_valence_band_eV": {"HSE06": 2.49, "DD-r²SCAN": 3.16, "HISS": 3.05, "r²SCAN": 1.97}, "distance_between_the_minima_u½Å": {"HSE06": 3.12, "DD-r²SCAN": 3.1, "HISS": 3.05, "r²SCAN": 3.08}, "longest_move_of_an_atom_Å": {"HSE06": 0.47, "DD-r²SCAN": 0.46, "HISS": 0.45, "r²SCAN": 0.47}, "part_of_each_relaxation_energy_from_ions_beyond_the_cell_eV": 0.21, "states": [{"charge": -1, "net_spin_μB": 1, "structure_in_HSE06": "One N lies between the sites, with 1 N at 1.36 Å and 2 Si at 1.71 to 2.15 Å. One O lies 0.99 Å from a 3-fold site of N, with 2 Si at 1.64 to 1.69 Å. One O lies between the sites, with 2 Si at 1.59 to 1.79 Å. Of the host's other atoms, these have drawn apart: Si–N from 1.73 to 2.70 Å.", "relaxation_is_a_rough_one_from_an_extended_curve_in": "r²SCAN", "relaxation_energy_eV": {"HSE06": 1.55, "DD-r²SCAN": 1.68, "HISS": 1.7, "r²SCAN": 1.44}, "phonon_energy_meV": {"HSE06": 37, "DD-r²SCAN": 39, "HISS": 39, "r²SCAN": 37}, "Huang_Rhys_factor": {"HSE06": 37.0, "DD-r²SCAN": 39.0, "HISS": 40.0, "r²SCAN": 35.0}}, {"charge": -2, "net_spin_μB": 0, "structure_in_HSE06": "One N lies between the sites, with 1 N at 1.43 Å and 2 Si at 1.67 to 1.90 Å. One O lies between the sites, with 3 Si at 1.67 to 1.99 Å. One O lies between the sites, with 2 Si at 1.60 to 1.75 Å. A 3-fold site of N is empty, 1.41 Å from the N, 1.30 Å from the O and 1.49 Å from the O. Of the host's other atoms, these have drawn apart: Si–N from 1.73 to 2.55 Å.", "relaxation_energy_eV": {"HSE06": 1.49, "DD-r²SCAN": 1.57, "HISS": 1.61, "r²SCAN": 1.42}, "phonon_energy_meV": {"HSE06": 41, "DD-r²SCAN": 42, "HISS": 43, "r²SCAN": 40}, "Huang_Rhys_factor": {"HSE06": 33.0, "DD-r²SCAN": 34.0, "HISS": 35.0, "r²SCAN": 32.0}}], "electron_capture": {"reaction": "O_i–O_i(-1) + e⁻ → O_i–O_i(-2)", "centre": "repulsive", "energy_released_eV": {"HSE06": 3.28, "DD-r²SCAN": 3.79, "HISS": 3.57, "r²SCAN": 3.01}, "Marcus's_barrier_eV": {"HSE06": 0.51, "DD-r²SCAN": 0.72, "HISS": 0.56, "r²SCAN": 0.44}, "emitted_light_eV": {"HSE06": 1.79, "DD-r²SCAN": 2.22, "HISS": 1.97, "r²SCAN": 1.59}, "its_width_at_0_K_eV": {"HSE06": 0.58, "DD-r²SCAN": 0.6, "HISS": 0.61, "r²SCAN": 0.57}, "absorbed_light_that_frees_the_carrier_eV": {"HSE06": 4.83, "DD-r²SCAN": 5.48, "HISS": 5.27}, "direct_multiphonon_cross_section_at_300_K_cm²": {"HSE06": 4.2e-24, "DD-r²SCAN": "under 1e-24", "HISS": "under 1e-24", "r²SCAN": 4.8e-23}, "in_HSE06": {"coupling_eV_per_u½Å": 0.018, "coupling_taken_at": "O_i–O_i(-2)", "Sommerfeld_factor_at_300_K": 0.0019, "coefficient_at_300_K_cm³_per_s": 5.8e-17, "cross_section_cm²": {"150 K": "under 1e-24", "450 K": 4.4e-23}, "its_activation_energy_near_300_K_eV": 0.14}}, "hole_capture": {"reaction": "O_i–O_i(-2) + h⁺ → O_i–O_i(-1)", "centre": "attractive", "energy_released_eV": {"HSE06": 2.49, "DD-r²SCAN": 3.16, "HISS": 3.05, "r²SCAN": 1.97}, "barrier_rests_on_an_extended_curve_in": "HSE06, DD-r²SCAN, HISS and r²SCAN", "barrier_on_the_curves_eV": {"r²SCAN": 0.08}, "Marcus's_barrier_eV": {"HSE06": 0.16, "DD-r²SCAN": 0.36, "HISS": 0.3, "r²SCAN": 0.05}, "emitted_light_eV": {"HSE06": 0.94, "DD-r²SCAN": 1.47, "HISS": 1.35}, "its_width_at_0_K_eV": {"HSE06": 0.57, "DD-r²SCAN": 0.61, "HISS": 0.63}, "absorbed_light_that_frees_the_carrier_eV": {"HSE06": 3.97, "DD-r²SCAN": 4.73, "HISS": 4.66, "r²SCAN": 3.39}, "doubts_on_the_cross_section": "An attractive centre often captures much faster through its hydrogen-like states. A value over 4.2e-14 cm² passes what s-wave scattering allows at 300 K, so it only shows that the capture is very fast.", "direct_multiphonon_cross_section_at_300_K_cm²": {"HSE06": 3.1e-15, "DD-r²SCAN": 2.5e-17, "HISS": 1.1e-16, "r²SCAN": 7.5e-14}, "its_range_among_the_hybrids_in_decades": 2.1, "in_HSE06": {"coupling_eV_per_u½Å": 0.023, "coupling_taken_at": "O_i–O_i(-1)", "Sommerfeld_factor_at_300_K": 41.0, "coefficient_at_300_K_cm³_per_s": 3.6e-08, "cross_section_cm²": {"150 K": 3.6e-15, "450 K": 3.7e-15}, "its_activation_energy_near_300_K_eV": 0.01}}, "agreement_between_methods": {"the_level_lies": {"in the gap's lower half": "HSE06, DD-r²SCAN, HISS and r²SCAN"}, "the_lower_barrier_on_the_curves_is": {"the hole's": "HSE06, DD-r²SCAN, HISS and r²SCAN"}, "the_electron's_capture_is": {"inverted": "HSE06, DD-r²SCAN, HISS and r²SCAN"}, "the_hole's_capture_is": {"inverted": "HSE06, DD-r²SCAN, HISS and r²SCAN"}, "range_of_λ_among_the_hybrids_as_percent_of_its_mean": 9}, "atoms_in_HSE06": {"orbital_that_takes_the_carrier": "By Löwdin's projections at x = 0.5 and one k-point, which can make like atoms differ, it has 63% on N1 (mostly p), 8% on N2 (mostly p), 7% on O1 (mostly p) and 6% on N3 (mostly p), and 1% on the half of the atoms that is furthest from the defect.", "bonds_and_near_distances_that_change_most_Å_from_-1_to_-2": ["Si4–O1 2.661 → 1.992", "Si2–N1 2.145 → 1.897", "Si4–N5 1.765 → 1.876", "N4–Si2 1.814 → 1.895", "N1–N2 1.359 → 1.434", "N1–Si1 1.709 → 1.666"], "columns": "atom | place at x = 0, in Å from the defect's middle | move to x = 1, in Å | moments at x = 0 and 1, in μB | Bader charges likewise", "nearest_atoms": ["N1 | -0.73 -1.14 -0.50 | 0.31 0.02 0.17 | 0.59 0.00 | -0.98 -1.50", "O2 | -0.15 1.44 -0.33 | 0.05 -0.03 -0.01 | 0.00 0.00 | -1.66 -1.67", "N2 | -0.83 -2.35 -1.11 | 0.03 0.04 0.06 | 0.11 0.00 | -1.51 -1.65", "Si1 | -0.64 0.34 -1.36 | 0.03 -0.11 0.07 | 0.03 0.00 | 3.21 3.21", "Si2 | -0.56 -0.59 1.57 | 0.03 -0.04 -0.07 | 0.01 0.00 | 3.21 3.21", "Si3 | 1.54 1.10 0.17 | 0.03 0.07 0.00 | 0.00 0.00 | 3.23 3.23", "N3 | -2.33 0.39 -1.40 | 0.02 -0.06 0.01 | 0.06 0.00 | -2.37 -2.41", "N4 | 0.15 0.03 3.12 | -0.09 -0.02 0.06 | 0.00 0.00 | -2.38 -2.35", "Si4 | 1.57 1.01 3.03 | -0.09 -0.09 -0.16 | 0.00 0.00 | 3.19 3.19", "N5 | 1.59 1.99 4.50 | -0.03 -0.04 -0.06 | 0.00 0.00 | -2.39 -2.37"]}, "curves_in_HSE06": {"columns": "x | Q in u½Å | the cell's energy in eV above its own minimum, of O_i–O_i(-1) | of O_i–O_i(-2). Brackets mark a point that the curve leaves out, as one charge's electrons are changing their state there or before it, and a dash one that wasn't obtained.", "points": ["-1.16 | -3.63 | 2.608 | 5.745", "-0.87 | -2.71 | 1.411 | 4.288", "-0.58 | -1.82 | 0.615 | 3.100", "-0.30 | -0.95 | 0.159 | 2.124", "0.00 | 0.00 | 0.000 | 1.280", "0.25 | 0.78 | 0.098 | 0.747", "0.50 | 1.56 | 0.371 | 0.354", "0.75 | 2.34 | 0.792 | 0.099", "1.00 | 3.12 | 1.339 | 0.000", "1.31 | 4.09 | (2.022) | 0.231", "1.48 | 4.61 | – | 0.661", "1.64 | 5.13 | – | 1.477", "1.79 | 5.58 | – | 2.690"]}, "host_crystal": {"primitive_cell_Å": ["0.0000 0.0000 -2.9061", "3.8027 -6.5865 0.0000", "-7.6055 0.0000 0.0000"], "supercell_matrix": [[0, 2, 1], [0, 1, -1], [-4, -1, 0]], "nearest_image_Å": 13.2, "means_over_directions_in_r²SCAN": {"optical_permittivity": 4.02, "static_permittivity": 7.75, "mean_longitudinal_optical_phonon_meV": 130}, "masses_of_one_band_and_valley_in_HSE06": {"electron": {"density_of_states": 0.71, "harmonic_mean": 0.47}, "hole": {"density_of_states": 1.0, "harmonic_mean": 0.96}}}, "run_times": ["HSE06 relaxation and search for lower electronic states in our DFT code, 3 runs (170 atoms): 17 to 19 s each on one H100.", "HSE06 in our DFT code: both charges' relaxations, the points of both curves, and the searches for lower electronic states (170 atoms): 122 s on one H100.", "HSE06 relaxation of the perfect supercell, and band edges in the primitive cell, in our DFT code (168 atoms): 12 s on one H200.", "HSE06 electron–phonon couplings with the band edges in our DFT code (170 atoms): 123 s on one H100.", "DD-r²SCAN in our DFT code: both charges' relaxations, the points of both curves, and the searches for lower electronic states (170 atoms): 167 s on one H100.", "DD-r²SCAN relaxation of the perfect supercell, and band edges in the primitive cell, in our DFT code (168 atoms): 16 s on one H200.", "HISS in our DFT code: both charges' relaxations, the points of both curves, and the searches for lower electronic states (170 atoms): 298 s on one H100.", "HISS relaxation of the perfect supercell, and band edges in the primitive cell, in our DFT code (168 atoms): 27 s on one H200.", "r²SCAN in our DFT code: both charges' relaxations, the points of both curves, and the searches for lower electronic states (170 atoms): 582 s on 32 vCPUs (AMD EPYC 9755).", "r²SCAN relaxation of the perfect supercell, and band edges in the primitive cell, in our DFT code (168 atoms): 9 s on 32 vCPUs (AMD EPYC)."]}